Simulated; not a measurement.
{"formula": "Y2BiGaS6", "space_group": "P2_1/m", "property": "surface energy and band edges", "of": {"face": "(1 0 0)", "termination": "Bi, with half a plane of S at 0.91 Å and S at 2.34 Å beneath it as cut"}, "method": {"name": "r²SCAN+rVV10 on a slab, with HSE06 for the band edges that are marked so", "program": "dft", "known_error": "In our tests on ten faces, ionisation energies were on average 0.4 eV off in HSE06 and 0.8 in r²SCAN, and up to 1.1 and 1.7 too low (MgO), and seven faces' affinities 0.3 and 0.4 eV off on average, and up to 0.9 and 1.2; the surface energy is untested."}, "notes": ["The band edges are the crystal's own, and leave out the face's states in the gap.", "Layers, chains or molecules can stay where the learned potential left them, with forces under the limit, so the outer atoms' moves are unsure.", "The cut isn't flat, but goes round some atoms.", "The cut breaks only long contacts, 16.2 Bi–S (3.18 to 3.30 Å) per nm², for the two new faces together.", "The slab is bare and stoichiometric. A learned potential (PET-OMat) chose its cut and starting positions, from which r²SCAN+rVV10 relaxed it, with its middle held. A reconstruction may have been missed.", "The remaining notes are on the crystal's structure and ground state.", "Without spin–orbit coupling, the gap in r²SCAN+rVV10 of a compound of Pb, Bi or Po can be far wider than the real one, as it is in PbTe and Bi₂Te₃.", "With spin–orbit coupling a gap in r²SCAN+rVV10 is usually too narrow, so it needn't be nearer the real one than the gap without."], "values": {"surface_energy_J_per_m2": 0.51, "ionisation_energy_eV": 4.29, "electron_affinity_eV": 2.02, "ionisation_energy_hse06_eV": 4.54, "electron_affinity_hse06_eV": 1.76, "gap_at_face_eV": 0.73, "empty_surface_states_below_conduction_bottom_eV": 1.55, "tensile_surface_stress_averaged_over_directions_N_per_m": -0.2, "outer_atoms_move_out_from_slab_middle_A": {"Bi": -0.28}}, "structure": {"cell": {"a": 11.39, "b": 3.888, "c": 12.734, "beta": 116.54}, "sites": [["Y", "2e", 0.0591, 0.25, 0.1474], ["Y", "2e", 0.2571, 0.25, 0.7239], ["Bi", "2e", 0.4112, 0.25, 0.1111], ["Ga", "2e", 0.8224, 0.25, 0.5966], ["S", "2e", 0.0317, 0.25, 0.7572], ["S", "2e", 0.2723, 0.25, 0.3716], ["S", "2e", 0.499, 0.25, 0.7306], ["S", "2e", 0.6411, 0.25, 0.1032], ["S", "2e", 0.842, 0.25, 0.9369], ["S", "2e", 0.8453, 0.25, 0.4321]], "relaxed_in": "r²SCAN+rVV10", "starting_structure": "a calculated one from the Open Quantum Materials Database", "slab": {"atoms": 60, "thickness_A": 30.6, "surface_cell": {"a": 3.89, "b": 12.73, "gamma": 90.0}}}, "ground_state": {"method": "r²SCAN+rVV10", "program": "dft", "energy_above_hull_meV_per_atom": 44, "magnetic_order": "none"}, "notes_on_the_results": {"notes": ["The values leave out spin–orbit coupling, which takes the crystal's gap from 2.27 to 1.87 eV, and can move both band edges."]}, "run_times": {"this_property": ["The learned potential PET-OMat, first guess at the structure, which DFT may not use (20 atoms): 11 s on 4 vCPUs (AMD EPYC).", "The learned potential PET-OMat, screening and relaxations of candidate slabs, 3 runs (at most 128 atoms): from 75 s (1 face) to 8.3 min (13 faces) on 16 vCPUs, summing to 11 min.", "r²SCAN+rVV10 relaxation in a fixed cell, 6 runs (cell with vacuum): from 18 s (40 atoms, 5 k-points, 5 steps) to 1.8 min (60 atoms, 12 k-points, 8 steps) on 16 vCPUs, summing to 5.0 min.", "r²SCAN+rVV10 single point, 10 runs: from 6 s (20 atoms, 36 k-points) to 30 s (60 atoms, 24 k-points, cell with vacuum) on 16 vCPUs, summing to 3.3 min.", "r²SCAN+rVV10 single point (20 atoms, 30 k-points): 25 s on 4 vCPUs (Intel Xeon).", "r²SCAN+rVV10 single point with band energies, 3 runs (60 atoms, cell with vacuum): from 71 s (6 k-points, bands at 15 k-points) to 2.0 min (12 k-points, bands at 21 k-points) on 16 vCPUs (Intel Xeon), summing to 4.9 min.", "r²SCAN+rVV10 single point with band energies, 2 runs (20 atoms, 18 k-points, bands at 1 k-point): 19 to 20 s each on 4 vCPUs (Intel Xeon).", "HSE06 single point with band energies (20 atoms, 18 k-points, bands at 6 k-points): 51 s on 16 vCPUs (AMD EPYC).", "HSE06 single point, 2 runs (40 atoms, cell with vacuum): 71 s (4 k-points) and 94 s (10 k-points) on 16 vCPUs (AMD EPYC).", "Together these used 7.5 vCPU-hours.", "These runs were for 3 cuts of its faces together."]}}